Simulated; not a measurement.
{"formula": "TiMoF6", "space_group": "C2/m", "property": "relaxed structure and formation energy", "method": {"name": "r²SCAN+U (U = 1.4 eV on Ti and 2.7 eV on Mo)", "program": "dft", "known_error": "On oxides and halides with a U in our tests, it missed measured formation enthalpies by 0.03 eV per atom and volumes by 1% on average. Its competing phases and elements may have used any of our builds. Put on one zero, their energies agreed within 0.13 meV per atom in nine of ten, but about one magnetic run in fifty ended in another state."}, "notes": ["A learned potential took the relaxation's first steps, and DFT finished it. No distortion of lower symmetry was looked for, except any that an order of spins or orbitals brings, so the crystal may be unstable against one.", "The hull is built from a list of measured and predicted phases of these elements, in the same method. Most of those were relaxed by a learned potential and then loosely by DFT, which in a few left the potential's cell as it was.", "The energies of the metals with a U, and of O₂, F₂ and Cl₂, each have a shift that is fitted to measured formation enthalpies.", "In our tests on fluorides of Cr and Co, the method favoured the metal's higher valence by about 0.2 eV per metal atom, which bears on the energy above the hull.", "A label such as F1 counts that element's sites, in the structure's order.", "The formation energy is relative to Ti's fitted energy, Mo's fitted energy and F₂'s fitted energy.", "Our list of phases has no other structure of this formula, so none was compared.", "Its gap is called direct or indirect in the zone of the magnetic cell, which is twice as large as the crystal's primitive cell and folds its bands.", "The gap in r²SCAN+U may be too narrow, but a U on Mo or W can also open a gap in a crystal that is really a metal.", "r²SCAN+U can choose the wrong magnetic order, or give one to a crystal that really has none.", "With a U, an order of the d orbitals can distort a crystal far more than it really does."], "caution": "Some of these results are doubtful; see the notes after them.", "structure": {"cell": {"a": 7.855, "b": 8.085, "c": 5.58, "beta": 134.69}, "sites": [["Ti", "2a", 0, 0, 0], ["Mo", "2b", 0, 0.5, 0], ["F", "4g", 0, 0.2465, 0], ["F", "4i", 0.1902, 0, 0.8986], ["F", "4i", 0.297, 0, 0.4927]], "relaxed_in": "r²SCAN+U (U = 1.4 eV on Ti and 2.7 eV on Mo)", "before_relaxation": {"source": "a calculated one from the Open Quantum Materials Database", "space_group": "Fm-3m", "cell": {"a": 7.913}, "sites": [["Ti", "4a", 0, 0, 0], ["Mo", "4b", 0.5, 0.5, 0.5], ["F", "24e", 0.2442, 0, 0]]}}, "values": {"formation_energy_eV_per_atom": -3.224, "energy_above_hull_meV_per_atom": 15, "band_gap_eV": 1.88, "gap_is_direct": true, "least_direct_gap_eV": 1.88, "density_g_per_cm3": 3.4, "volume_Å3_per_atom": 15.74, "magnetic_order": "antiferromagnetic", "kind_of_order_is_decided_in_this_method": false, "net_moment_μB_per_formula_unit": 0.0, "dimensions_of_bonding": 3, "is_polar": false, "nearest_neighbours_Å": {"Ti–F": 1.93, "Mo–F": 2.05}, "neighbours": {"Ti": "6 F (2 at 1.93 and 4 at 1.99 Å) [TiF₆ octahedron]", "Mo": "6 F (4 at 2.05 and 2 at 2.08 Å) [MoF₆ octahedron]", "F1": "1 Ti at 1.99 Å and 1 Mo at 2.05 Å (Ti–F–Mo 180°)", "F2": "1 Ti at 1.93 Å and 1 Mo at 2.08 Å (Ti–F–Mo 157°)", "F3": "1 Ti at 1.99 Å and 1 Mo at 2.05 Å (Ti–F–Mo 157°)"}, "shortest_distances_of_other_pairs_Å": {"Ti–Mo": 3.93}, "lowest_mixture_of_other_formulas": [{"formula": "MoF3", "space_group": "R-3c", "share_of_atoms": 0.5, "formation_energy_eV_per_atom": -2.795, "structure_is_from": "the Materials Project"}, {"formula": "TiF3", "space_group": "C2/c", "share_of_atoms": 0.5, "formation_energy_eV_per_atom": -3.682, "structure_is_from": "the Materials Project"}], "energy_above_that_mixture_meV_per_atom": 15}, "notes_on_the_results": {"notes": ["The crystal's relaxation began in space group Fm-3m with 8 atoms in the primitive cell, and didn't keep that symmetry.", "Through its 6 F, Ti shares corners with 6 Mo. Through its 6 F, Mo shares corners with 6 Ti.", "The magnetic order is undecided, since the order that was lowest in rougher runs has no final run on this structure.", "The pattern of the opposed spins is in doubt, since the order that was lowest in rougher runs seems to lack a change of structure by which the ground state gained.", "Occupations of the d shells' natural orbitals, out of 1 for each spin, with U = 2.7 eV on Mo and 1.4 eV on Ti: Ti, majority 0.98, 0.18, 0.15, 0.10 × 2 and minority 0.17, 0.15, 0.09 × 2, 0.07; Mo, majority 0.98 × 2, 0.97, 0.22, 0.21 and minority 0.20, 0.19, 0.10, 0.08 × 2.", "The electrons with a U may settle in several states, and this is the lowest that a search found in this cell. The orbitals with a U have less symmetry than the starting structure, and the atoms were free to follow."]}, "run_times": {"relaxation_and_ground_state": ["The learned potential PET-MAD, first guess at the structure, which DFT may not use (8 atoms): 17 s on 4 vCPUs (AMD EPYC).", "r²SCAN+U single point (8 atoms, 4×4×4 k-mesh, spin-polarised): 5 s on 4 vCPUs (AMD EPYC).", "r²SCAN+U search for the lowest filling of the orbitals, 4 runs (spin-polarised, light settings): from 21 s (16 atoms, 16 k-points) to 96 s (8 atoms, 3×3×3 k-mesh) on 4 vCPUs (AMD EPYC), summing to 3.9 min.", "r²SCAN+U single point, 36 runs: from 6 s (8 atoms, 4×4×4 k-mesh, light settings) to 25 s (32 atoms, 16 k-points, spin-polarised, light settings) on 4 vCPUs (AMD EPYC), summing to 7.6 min.", "r²SCAN+U single point, 6 runs (spin-polarised): from 9 s (32 atoms, 16 k-points, light settings) to 21 s (16 atoms, 192 k-points) on 16 vCPUs (AMD EPYC), summing to 89 s.", "r²SCAN+U relaxation, 5 runs (8 atoms, 4×4×4 k-mesh, spin-polarised): from 14 s (7 steps) to 65 s (16 steps) on 4 vCPUs (AMD EPYC), summing to 2.4 min.", "r²SCAN+U relaxation, 7 runs (spin-polarised): from 10 s (8 atoms, 300 k-points, 2 steps) to 1.8 min (16 atoms, 192 k-points, 15 steps) on 16 vCPUs (AMD EPYC), summing to 3.7 min.", "r²SCAN+U single point with band energies, 2 runs (16 atoms, 192 k-points, spin-polarised): 15 s (bands at 20 k-points) and 21 s (bands at 87 k-points) on 16 vCPUs (AMD EPYC).", "Together these used 2.5 vCPU-hours."]}}